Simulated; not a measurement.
{"formula": "Pd2Ge", "space_group": "P-62m", "property": "relaxed structure and formation energy", "method": {"name": "r²SCAN", "program": "dft", "known_error": "On alloys and other crystals with few anions or none in our tests, it missed measured formation enthalpies by 0.05 eV per atom and volumes by 1.5% on average."}, "notes": ["A learned potential took the relaxation's first steps, and DFT finished it. No distortion of lower symmetry was looked for, except any that an order of spins or orbitals brings, so the crystal may be unstable against one.", "The hull is built from a list of measured and predicted phases of these elements, in the same method. Most of those were relaxed by a learned potential and then loosely by DFT, which in a few left the potential's cell as it was.", "In our tests the cohesive energies of 22 transition metals missed by 0.4 eV per atom on average, and a compound carries its elements' errors in proportion.", "The states at the Fermi level are averaged over about 0.1 eV.", "A label such as Pd1 counts that element's sites, in the structure's order.", "The formation energy is relative to fcc Pd (ferromagnetic in r²SCAN, unlike the real metal; the moments lower it by about 10 meV per atom) and diamond Ge."], "caution": "Some of these results are doubtful; see the notes after them.", "structure": {"cell": {"a": 6.66, "c": 3.526}, "sites": [["Pd", "3f", 0.3935, 0, 0], ["Pd", "3g", 0.7333, 0, 0.5], ["Ge", "1a", 0, 0, 0], ["Ge", "2d", "1/3", "2/3", 0.5]], "relaxed_in": "r²SCAN", "before_relaxation": {"source": "a calculated one from the Materials Project", "space_group": "P-62m", "cell": {"a": 6.693, "c": 3.498}, "sites": [["Pd", "3f", 0.3936, 0, 0], ["Pd", "3g", 0.7334, 0, 0.5], ["Ge", "1a", 0, 0, 0], ["Ge", "2d", "1/3", "2/3", 0.5]]}}, "values": {"formation_energy_eV_per_atom": -0.522, "energy_above_hull_meV_per_atom": 0, "cohesive_energy_eV_per_atom": 4.55, "band_gap_eV": 0.0, "states_at_fermi_level_per_eV_per_atom": 0.21, "unenhanced_sommerfeld_coefficient_mJ_per_K2_per_mol_of_atoms": 0.5, "density_g_per_cm3": 10.5, "volume_Å3_per_atom": 15.05, "magnetic_order": "none", "dimensions_of_bonding": 3, "is_polar": false, "nearest_neighbours_Å": {"Pd–Ge": 2.47}, "neighbours": {"Pd1": "5 Ge (1 at 2.62 and 4 at 2.70 Å) and 6 Pd (2 at 2.87 and 4 at 2.91 Å)", "Pd2": "4 Ge (2 at 2.47 and 2 at 2.50 Å) and 8 Pd (2 at 2.87, 4 at 2.91 and 2 at 3.08 Å)", "Ge1": "9 Pd (6 at 2.50 and 3 at 2.62 Å) [tricapped trigonal prism]", "Ge2": "9 Pd (3 at 2.47 and 6 at 2.70 Å)"}, "shortest_distances_of_other_pairs_Å": {"Ge–Ge": 3.53}, "lowest_mixture_of_other_formulas": [{"formula": "Pd21Ge8", "space_group": "I4_1/a", "share_of_atoms": 0.537, "formation_energy_eV_per_atom": -0.468, "structure_is_from": "the Materials Project"}, {"formula": "Pd3Ge2", "space_group": "Pnma", "share_of_atoms": 0.463, "formation_energy_eV_per_atom": -0.445, "structure_is_by_analogy": true}], "energy_above_that_mixture_meV_per_atom": -65}, "measured": ["Measured: density 10.69 g/cm³ (Fe2P type, X-ray density)."], "notes_on_the_results": {"notes": ["Learned potentials relaxed some other structures of this formula and put them higher, and DFT didn't calculate them, so one may still be lower. The nearest are in space groups Pnma and P6_3/mmc, and are estimated to lie about 10 and 130 meV per atom higher.", "The relaxed crystal is itself among the listed phases, one from the Materials Project, and the Materials Project or the COD lists a sample in its space group.", "No lower state came from starting with parallel spins.", "Its electrons could fill whole bands, but these overlap the next by at least 1.92 eV."]}, "run_times": {"relaxation_and_ground_state": ["r²SCAN single point, 5 runs (9 atoms): from 9 s (270 k-points, light settings) to 45 s (270 k-points, spin-polarised, light settings) on 4 vCPUs (AMD EPYC), summing to 2.0 min.", "r²SCAN relaxation (9 atoms, 396 k-points, 6 steps): 64 s on 4 vCPUs (AMD EPYC).", "r²SCAN single point with band energies (9 atoms, 396 k-points, bands at 158 k-points): 43 s on 4 vCPUs (AMD EPYC).", "Together these used 15 vCPU-minutes."]}}